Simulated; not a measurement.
{"formula": "Pd2Ag13", "space_group": "P-1", "property": "plasma frequency and Fermi velocity", "method": {"name": "r²SCAN", "program": "The DFT code and BoltzTraP2 26.3.1", "known_error": "In our tests on 28 metals, its plasma frequencies missed the measured ones by 13% in the median and were mostly too high, most of all in the magnets Fe and FeSn, at 1.7 and 2.6 times the measured."}, "notes": ["The sums over the Fermi surface are at 300 K, without spin–orbit coupling. The plasma frequency is Drude's, unscreened. All electrons are taken to have one mean free path λ, which isn't calculated. Correlations that make electrons heavier are left out."], "caution": "Some of these results are doubtful; see the notes after them.", "structure": {"cell": {"a": 4.984, "b": 7.043, "c": 7.647, "alpha": 71.9, "beta": 84.01, "gamma": 90.22}, "sites": [["Pd", "2i", 0.0671, 0.1328, 0.6006], ["Ag", "1a", 0, 0, 0], ["Ag", "2i", 0.133, 0.2621, 0.2055], ["Ag", "2i", 0.1993, 0.3978, 0.7999], ["Ag", "2i", 0.2642, 0.5316, 0.4011], ["Ag", "2i", 0.3326, 0.6654, 0.9989], ["Ag", "2i", 0.3965, 0.8022, 0.597], ["Ag", "2i", 0.4663, 0.9318, 0.2018]], "relaxed_in": "r²SCAN", "starting_structure": "a calculated one from the Alexandria database"}, "values": {"plasma_frequency_eV": 7.02, "rms_fermi_velocity_1e5_m_per_s": 10.9, "resistivity_times_mean_free_path_1e-16_ohm_m2": 11.5, "lowest_plasma_frequency_eV": 6.49, "highest_plasma_frequency_eV": 7.55, "resistivity_times_mean_free_path_along_best_axis_1e-16_ohm_m2": 10.3, "resistivity_times_mean_free_path_along_worst_axis_1e-16_ohm_m2": 12.8}, "ground_state": {"method": "r²SCAN", "program": "dft", "energy_above_hull_meV_per_atom": 3, "magnetic_order": "none"}, "notes_on_the_results": {"notes": ["The plasma frequency is 7.55 eV at 13° from a, 7.00 at 14° from [01−1] and 6.49 at 15° from [011], with a root mean square of 7.02. On their own k-mesh, these sums have 0.27 states per eV and atom at the Fermi level.", "The resistivity times λ is 10.3 × 10⁻¹⁶ Ω m² at 17° from a, 11.6 at 19° from [01−1] and 12.8 at 17° from [1−1−1], with a harmonic mean of 11.5.", "These figures aren't quite converged: between the two densest k-meshes that were used, the lowest, the middle and the highest plasma frequency differ by 0.28, 0.20 and 0.23 eV, and their root mean square by 3%.", "A check of the slopes at some points suggests that the interpolation makes the plasma frequency about 4% too low."]}, "run_times": {"this_property": ["r²SCAN single point with band energies, 28 runs (15 atoms, 192 k-points): from 17 s (bands at 152 k-points) to 1.7 min (bands at 641 k-points) on 16 vCPUs, summing to 26 min.", "BoltzTraP2, band interpolation and Boltzmann transport, 4 runs (15 atoms, 7 bands): from 9 s (152 irreducible k-points) to 56 s (3,121 irreducible k-points) on 4 vCPUs (Intel Xeon), summing to 98 s.", "BoltzTraP2, band interpolation and Boltzmann transport (15 atoms, 7 bands, 9,622 irreducible k-points): 3.4 min on 32 vCPUs (AMD EPYC).", "Together these used 8.8 vCPU-hours."]}}